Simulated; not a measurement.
{"formula": "Ce2S3", "space_group": "Pnma", "property": "a calculation that gave no result", "of": {"calculation": "the electrons' response", "settings": {"functional": "hse06"}}, "method": {"name": "the electrons' response in HSE06, for the crystal as relaxed in r²SCAN", "program": "dft"}, "notes": ["The remaining notes are on the crystal's structure and ground state.", "r²SCAN leaves the 4f electron of trivalent Ce at the Fermi level, which can make an insulator a metal. A partly filled 4f shell has several states in r²SCAN, and a calculation can end in one that is up to 0.1 eV per atom above the lowest.", "r²SCAN can give a metal moments that are too large, or that the real one lacks, and can choose the wrong order."], "caution": "The crystal's structure or ground state is in some doubt; see the notes after the results.", "structure": {"cell": {"a": 7.572, "b": 4.098, "c": 15.665}, "sites": [["Ce", "4c", 0.1375, 0.25, 0.2074], ["Ce", "4c", 0.2631, 0.25, 0.9577], ["S", "4c", 0.0123, 0.25, 0.392], ["S", "4c", 0.1507, 0.25, 0.7803], ["S", "4c", 0.3732, 0.25, 0.5682]], "relaxed_in": "r²SCAN", "starting_structure": "a measured one from the Crystallography Open Database"}, "ground_state": {"method": "r²SCAN", "program": "dft", "energy_above_hull_meV_per_atom": 0, "magnetic_order": "ferromagnetic", "kind_of_order_is_decided_in_this_method": false}, "notes_on_the_results": {"notes": ["The electrons, or their response, did not reach self-consistency.", "The remaining notes are on the crystal's structure and ground state.", "Learned potentials relaxed some other structures of this formula and put them higher, and DFT didn't calculate them, so one may still be lower.", "The magnetic order is undecided, since the lowest states are too close to rank with confidence.", "The ground state's bands, in r²SCAN, touch or overlap only slightly, and that functional can close a real gap."]}, "run_times": {"this_calculation": ["HSE06 single point (20 atoms, 16 k-points, spin-polarised): 39 min on 16 vCPUs (AMD EPYC).", "HSE06 DFPT permittivity and Born charges with their ground state, stopped by an error, 2 runs (20 atoms, 16 k-points, spin-polarised): 58 to 89 min each on 32 vCPUs (Intel Xeon).", "Together these used 89 vCPU-hours."]}}